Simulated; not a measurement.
{"series": "The residual resistivity of HfN (rock salt) with Mo on sites of Hf", "what_changes": "their number", "about": "These values are gathered from the members' own records, and the series may have further members that aren't given here. A pair of members is compared in the methods that have both. The methods disagree on it if two put it in opposite orders, each by more than any stated margin, and it's otherwise too close to tell if one is within that margin. Signs are counted likewise. A percentage is null where the mean size is within the margin. Agreement between methods doesn't show that they're right.", "quantities": [{"quantity": "the residual resistivity, in µΩ·cm", "methods_and_checks": ["The Kubo–Greenwood formula on plane-wave DFT in VASP, with our own extrapolation from an added scattering rate η to none, in three random supercells of about 200 sites, with their atoms at rest after relaxations by a learned potential and then PBEsol. The cells' scatter leaves a value unsure by several per cent or more, in all the methods alike, so close members' order is unsure. We didn't calculate whether a crystal would hold so much disorder. We compared about 680 of our results with about 3 defects for each 100 sites, in PBEsol, with the dilute limit by another method and program, which they needn't match exactly. In hosts with ample carriers, about 530 defects with no spin gave a median of 0.99 times that limit, with four fifths between 0.78 and 1.22 times, and all between 0.3 and 2.5. Another 70 weak scatterers, whose limit is under 5 µΩ·cm, gave 0.8 to 2.3 times, and 34 that were run with spin 0.2 to 1.9. In semimetals and other hosts with few carriers, 46 gave 0.1 to 3.3 times. That leaves out the cases that we call unresolved and ten whose guests lay in another place, and no larger amount was compared. The functionals share these errors, so their spread is no bound on them. This method narrowly passed its lab check on crystals. r²SCAN (or PBEsol, for three with moments) was off by a factor of 1.32 on average, where our limit for passing is 1.35, against the measured residual resistivities of 21 crystals with 2 to 26% of vacancies or solutes. It gave 0.6 to 1.3 times the measured value, but 3.5 times for one nitride whose perfect crystal is unstable. It put in the right order all ten pairs that differ only in amount, and whose measured values differ by over 20%. None had interstitials or exchanged atoms, and none was of NiAl, TiN, Ru, Mo, Rh or Ir."], "members": [{"member": "2.9 for each 100 of all its sites, which is 6% of its Hf sites", "r²SCAN": 27.4, "PBEsol": 26.1, "LDA": 26.0}, {"member": "12.0 for each 100 of all its sites, which is 24% of its Hf sites", "note": "Above about 300 µΩ·cm, localisation and the functionals' too small gaps matter, so the true value may be far higher. The methods differ by over 30%.", "r²SCAN": 325.0, "PBEsol": 250.0, "LDA": 243.0}], "agreement": {"margin": 2.0, "all methods": {"on_each_member's_sign": {"agree": 2, "disagree": 0}, "on_each_pair's_order": {"agree": 1, "disagree": 0}}, "PBEsol against r²SCAN": {"on_each_member's_sign": {"agree": 2, "disagree": 0}, "on_each_pair's_order": {"agree": 1, "disagree": 0}, "mean_difference": -38.1, "mean_absolute_difference_as_percent_of_the_mean_size": 21.7, "mean_absolute_difference_in_changes_between_members_as_percent_of_their_mean_size": 24.8}, "LDA against r²SCAN": {"on_each_member's_sign": {"agree": 2, "disagree": 0}, "on_each_pair's_order": {"agree": 1, "disagree": 0}, "mean_difference": -41.7, "mean_absolute_difference_as_percent_of_the_mean_size": 23.7, "mean_absolute_difference_in_changes_between_members_as_percent_of_their_mean_size": 27.1}}}]}